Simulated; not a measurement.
{"formula": "BaCoIrO6", "space_group": "P312", "property": "Bader charges", "method": {"name": "r²SCAN+U (U = 2.3 eV on Co), with Bader's analysis of the density", "program": "our DFT code", "known_error": "In our tests on over 100 crystals, our DFT code's and VASP's mean charges of an element differed by 0.01 e in the median, and by about 0.3 e at most, in perchlorates, where our DFT code's match a calculation with all the electrons."}, "notes": ["A Bader charge is not an oxidation state: in a salt it's usually smaller, and in an alloy it also counts how the atoms share the space.", "Our own script averages the atoms' charges, and gives any maximum of the density on a bond between two like atoms of a non-metal or metalloid to those atoms.", "The values leave out spin–orbit coupling.", "The remaining notes are on the crystal's structure and ground state.", "The ground state leaves out spin–orbit coupling, which may narrow its gap.", "r²SCAN+U can choose the wrong magnetic order, or give one to a crystal that really has none."], "caution": "The crystal's structure or ground state is in some doubt; see the notes after the results.", "values": {"mean_charges_e": {"Ba": 1.71, "Co": 1.58, "Ir": 2.32, "O": -0.94}, "mean_basin_volumes_Å3": {"Ba": 25.3, "Co": 7.0, "Ir": 10.7, "O": 13.9}}, "structure": {"cell": {"a": 5.079, "c": 5.667}, "sites": [["Ba", "1a", 0, 0, 0], ["Co", "1d", "1/3", "2/3", 0.5], ["Ir", "1f", "2/3", "1/3", 0.5], ["O", "6l", 0.0044, 0.397, 0.6874]], "relaxed_in": "r²SCAN+U (U = 2.3 eV on Co)", "starting_structure": "a calculated one from the Alexandria database"}, "ground_state": {"method": "r²SCAN+U", "program": "our DFT code", "energy_above_hull_meV_per_atom": 40, "magnetic_order": "antiferromagnetic"}, "notes_on_the_results": {"notes": ["The remaining notes are on the crystal's structure and ground state.", "In its magnetic order, a distortion strains the crystal by up to 0.6% and shifts atoms by up to 0.01 Å, which is averaged out in the structure that is given.", "Where a spin is spread over several atoms, as here, the gap in r²SCAN+U was mostly from a tenth to nearly all of HSE06's in our tests."]}, "run_times": {"this_property": ["Our DFT code, r²SCAN+U single point with Bader charges (18 atoms, 360 k-points, spin-polarised): 1.8 min on 16 vCPUs (AMD EPYC)."]}}